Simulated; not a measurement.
{"formula": "Cu2HfTe3", "space_group": "P2_1/m", "property": "orbital make-up of the electronic states", "method": {"name": "r²SCAN+rVV10, with Löwdin's projections of the states", "program": "our DFT code", "known_error": "In our tests on 61 crystals, our DFT code and VASP agreed within 0.05 eV on a centre and 1 point on a share nine times in ten, but another choice of orbitals often changes a share by 10 to 60% of itself, and typically moves a centre by 0.1 eV, or by 0.3 for an early metal's d and 0.7 for a metal's p."}, "notes": ["Our DFT code projects the states on free atoms' orbitals, made orthogonal by Löwdin's method, and our own script averages over energy, so counts and shares are approximate.", "A shell's centre is the mean energy of the middle 80% of its filled states, over all its element's atoms, and its marks are the means around their 10% and 90% points. Its count includes its share of the bonds, so a formally empty shell has one too.", "Energies are from the valence-band top, and states are counted down to −12 eV, or −17 for Hf 5d, Te 5s and Te 5p. A shell may have gaps between its marks, so its centre is a mean and needn't be a level. Weight in a distant band can pull a mark far out, and the centre too.", "The shares of the highest filled and the lowest empty state are means over any states that are degenerate with them. Those within 0.3 eV can differ, since a flatter band nearby can outweigh that state.", "The rest of the states lies in shells that aren't named, such as most elements' outer s, or in no orbital, as between the atoms. Most metals' empty p shells aren't projected on, so their neighbours' counts and shares take in part of that weight.", "These states are calculated without spin–orbit coupling, which would split Hf 5d and Te 5p.", "The remaining notes are on the crystal's structure and ground state.", "r²SCAN+rVV10 puts Cu's and Ag's filled d levels too high, so such a compound's gap is typically 0.6 to 1.1 eV too narrow, and can close."], "caution": "The crystal's structure or ground state is in some doubt; see the notes after the results.", "values": {"filled_shells": {"Cu 3d": {"electrons_per_atom": 9.7, "centre_eV": -3.47, "lower_mark_eV": -4.7, "upper_mark_eV": -2.1}, "Hf 5d": {"electrons_per_atom": 3.0, "centre_eV": null, "lower_mark_eV": null, "upper_mark_eV": -1.4}, "Te 5s": {"electrons_per_atom": 1.8, "centre_eV": -11.79, "lower_mark_eV": -12.7, "upper_mark_eV": -7.2}, "Te 5p": {"electrons_per_atom": 4.4, "centre_eV": -3.43, "lower_mark_eV": -5.7, "upper_mark_eV": -1.4}}, "shares_within_0.3_eV_of_the_valence_band_top_percent": {"Te 5p": 53, "Cu 3d": 24, "Hf 5d": 21, "the rest": 3}, "shares_within_0.3_eV_of_the_conduction_band_bottom_percent": {"Hf 5d": 68, "Te 5p": 16, "Cu 3d": 5, "Te 5s": 1, "the rest": 9}, "shares_of_the_highest_filled_state_percent": {"Te 5p": 52, "Cu 3d": 24, "Hf 5d": 23, "the rest": 1}, "shares_of_the_lowest_empty_state_percent": {"Hf 5d": 72, "Te 5p": 12, "Cu 3d": 5, "Te 5s": 1, "the rest": 10}}, "structure": {"cell": {"a": 7.625, "b": 3.962, "c": 10.569, "beta": 105.32}, "sites": [["Cu", "2e", 0.0422, 0.25, 0.4316], ["Cu", "2e", 0.5823, 0.25, 0.0865], ["Hf", "2e", 0.2322, 0.25, 0.7061], ["Te", "2e", 0.5893, 0.25, 0.8372], ["Te", "2e", 0.7238, 0.25, 0.4936], ["Te", "2e", 0.9391, 0.25, 0.1727]], "relaxed_in": "r²SCAN+rVV10", "starting_structure": "a calculated one from the Alexandria database"}, "ground_state": {"method": "r²SCAN+rVV10", "program": "our DFT code", "energy_above_hull_meV_per_atom": 19, "magnetic_order": "none"}, "notes_on_the_results": {"notes": ["Part of Hf 5d lies far down, among the s bands, which pull its lower mark down to −8.8 eV, and can pull its centre too, which comes out at −3.44 eV, so neither is given as a value.", "The remaining notes are on the crystal's structure and ground state.", "The crystal lies 19 meV per atom above another structure of this formula, a measured one (COD 1540222) in space group C2/m."]}, "run_times": {"this_property": ["Our DFT code, r²SCAN+rVV10 single point with density of states (12 atoms, 180 k-points, 672-point k-mesh for the density of states): 92 s on 16 vCPUs (Intel Xeon)."]}}